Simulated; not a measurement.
{"formula": "TbZnB5O10", "space_group": "P2_1/c", "property": "electric field gradients and quadrupole couplings", "method": {"name": "r²SCAN", "program": "our DFT code", "known_error": "In our tests on 74 crystals, 83 quadrupole couplings of various elements lay typically 10% from the measured ones, and within 25% four times in five, though small ones can be far off."}, "notes": ["The gradients are for atoms at rest. Vzz is the tensor's principal value of largest size. A coupling is the size of eQVzz/h, for the isotope's tabulated quadrupole moment Q (Stone, IAEA, INDC(NDS)-0833, 2021). A site's number counts its element's sites in the structure's order.", "Any hyperfine field from the 4f moments of Tb is left out.", "The remaining notes are on the crystal's structure and ground state.", "Tb is calculated as trivalent, with its 4f electrons held in the core, so their moment and levels are left out. Its PAW file is pslibrary's, regenerated with an added f projector that was set by agreement with VASP.", "Tb's filled 4f level can really lie above the anions' bands, and narrow the gap greatly.", "The gap in r²SCAN is usually too narrow, unless a real 4f level lies inside it."], "caution": "Some of these results are doubtful; see the notes after them.", "values": {"sites": {"Tb": {"Vzz_1e21_V_per_m2": null}, "Zn": {"Vzz_1e21_V_per_m2": 4.78, "asymmetry": 0.45, "isotope": "67Zn", "quadrupole_coupling_size_MHz": 14.1, "highest_NQR_line_MHz": 4.08}, "B1": {"Vzz_1e21_V_per_m2": 0.176, "asymmetry": 0.69, "Vzz_axis": "at 34° to its shortest bond (to O)", "isotope": "11B", "quadrupole_coupling_size_MHz": 0.173, "highest_NQR_line_MHz": 0.093}, "B2": {"Vzz_1e21_V_per_m2": 2.54, "asymmetry": 0.36, "Vzz_axis": "at 88° to its shortest bond (to O)", "isotope": "11B", "quadrupole_coupling_size_MHz": 2.49, "highest_NQR_line_MHz": 1.27}, "B3": {"Vzz_1e21_V_per_m2": -0.32, "asymmetry": 0.43, "Vzz_axis": "at 21° to its shortest bond (to O)", "isotope": "11B", "quadrupole_coupling_size_MHz": 0.318, "highest_NQR_line_MHz": 0.164}, "B4": {"Vzz_1e21_V_per_m2": 0.37, "asymmetry": 0.44, "Vzz_axis": "towards a neighbouring O", "isotope": "11B", "quadrupole_coupling_size_MHz": 0.368, "highest_NQR_line_MHz": 0.19}, "B5": {"Vzz_1e21_V_per_m2": 2.61, "asymmetry": 0.17, "Vzz_axis": "at 90° to its shortest bond (to O)", "isotope": "11B", "quadrupole_coupling_size_MHz": 2.57, "highest_NQR_line_MHz": 1.29}, "O1": {"Vzz_1e21_V_per_m2": 8.23, "asymmetry": 0.42, "isotope": "17O", "quadrupole_coupling_size_MHz": 5.1, "highest_NQR_line_MHz": 1.48}, "O2": {"Vzz_1e21_V_per_m2": 8.38, "asymmetry": 0.56, "isotope": "17O", "quadrupole_coupling_size_MHz": 5.19, "highest_NQR_line_MHz": 1.48}, "O3": {"Vzz_1e21_V_per_m2": 5.37, "asymmetry": 0.97, "isotope": "17O", "quadrupole_coupling_size_MHz": 3.32, "highest_NQR_line_MHz": 0.883}, "O4": {"Vzz_1e21_V_per_m2": 8.38, "asymmetry": 0.8, "isotope": "17O", "quadrupole_coupling_size_MHz": 5.19, "highest_NQR_line_MHz": 1.42}, "O5": {"Vzz_1e21_V_per_m2": -8.08, "asymmetry": 0.83, "isotope": "17O", "quadrupole_coupling_size_MHz": 5.0, "highest_NQR_line_MHz": 1.36}, "O6": {"Vzz_1e21_V_per_m2": -7.62, "asymmetry": 0.83, "isotope": "17O", "quadrupole_coupling_size_MHz": 4.71, "highest_NQR_line_MHz": 1.28}, "O7": {"Vzz_1e21_V_per_m2": 7.58, "asymmetry": 0.45, "isotope": "17O", "quadrupole_coupling_size_MHz": 4.69, "highest_NQR_line_MHz": 1.36}, "O8": {"Vzz_1e21_V_per_m2": 8.22, "asymmetry": 0.42, "isotope": "17O", "quadrupole_coupling_size_MHz": 5.09, "highest_NQR_line_MHz": 1.48}, "O9": {"Vzz_1e21_V_per_m2": -5.73, "asymmetry": 0.56, "isotope": "17O", "quadrupole_coupling_size_MHz": 3.55, "highest_NQR_line_MHz": 1.01}, "O10": {"Vzz_1e21_V_per_m2": -10.2, "asymmetry": 0.64, "isotope": "17O", "quadrupole_coupling_size_MHz": 6.29, "highest_NQR_line_MHz": 1.77}}}, "structure": {"cell": {"a": 8.549, "b": 7.595, "c": 12.277, "beta": 130.44}, "sites": [["Tb", "4e", 0.0553, 0.1825, 0.2392], ["Zn", "4e", 0.4804, 0.59, 0.8736], ["B", "4e", 0.0861, 0.6748, 0.6048], ["B", "4e", 0.1512, 0.6019, 0.9926], ["B", "4e", 0.2788, 0.0313, 0.0562], ["B", "4e", 0.3384, 0.5746, 0.2561], ["B", "4e", 0.4774, 0.1881, 0.9122], ["O", "4e", 0.0246, 0.731, 0.9789], ["O", "4e", 0.0951, 0.107, 0.9193], ["O", "4e", 0.1159, 0.5545, 0.8734], ["O", "4e", 0.1895, 0.7045, 0.2275], ["O", "4e", 0.2343, 0.5293, 0.6499], ["O", "4e", 0.3074, 0.5331, 0.1243], ["O", "4e", 0.3125, 0.0915, 0.8026], ["O", "4e", 0.3276, 0.6261, 0.5095], ["O", "4e", 0.4229, 0.1514, 0.4297], ["O", "4e", 0.4557, 0.1488, 0.1373]], "relaxed_in": "r²SCAN", "starting_structure": "a measured one from the Crystallography Open Database"}, "ground_state": {"method": "r²SCAN", "program": "our DFT code", "energy_above_hull_meV_per_atom": 3, "magnetic_order_without_4f_moments": "none"}, "notes_on_the_results": {"notes": ["In 10²¹ V/m², Vzz comes out as −24.9 (asymmetry 0.50) at Tb. That isn't given as a value, since the 4f electrons are frozen as a round shell, which leaves out their own gradient.", "By Löwdin's projections, B2's p orbital along the axis of Vzz holds 0.53 electrons, and the two across it 0.63 each on average; B4's p orbital along the axis of Vzz holds 0.58 electrons, and the two across it 0.59 each on average; B5's p orbital along the axis of Vzz holds 0.52 electrons, and the two across it 0.63 each on average. These counts move charge from anions to cations, so they compare only between sites with like neighbours, and to about 0.03 electron. In our tests an imbalance of under 0.2 electron followed the gradient poorly.", "Where the asymmetry is near 1, Vzz's sign and axis say little."]}, "run_times": {"this_property": ["Our DFT code, r²SCAN single point with electric field gradients (68 atoms, 75 k-points): 34 s on 16 vCPUs (AMD EPYC).", "Our DFT code, r²SCAN single point (68 atoms, 75 k-points): 42 s on 16 vCPUs (AMD EPYC).", "Together these used 20 vCPU-minutes."]}}